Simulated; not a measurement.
{"formula": "AgAs2O6", "space_group": "C2/c", "property": "relaxed structure and formation energy", "method": {"name": "r²SCAN", "program": "dft", "known_error": "On oxides and halides in our tests, it missed measured formation enthalpies by 0.07 eV per atom and volumes by 1% on average. Its competing phases and elements may have used any of our builds. Put on one zero, their energies agreed within 0.13 meV per atom in nine of ten, but about one magnetic run in fifty ended in another state."}, "notes": ["DFT took every step of the relaxation. No distortion of lower symmetry was looked for, except any that an order of spins or orbitals brings, so the crystal may be unstable against one.", "The hull is built from a list of measured and predicted phases of these elements, in the same method. Most of those were relaxed by a learned potential and then loosely by DFT, which in a few left the potential's cell as it was.", "In our tests the cohesive energies of 22 transition metals missed by 0.4 eV per atom on average, and a compound carries its elements' errors in proportion.", "A label such as O1 counts that element's sites, in the structure's order.", "The formation energy is relative to fcc Ag, black As (not its usual form) and O₂ molecules.", "Its gap is called direct or indirect in the zone of the magnetic cell, which is twice as large as the crystal's primitive cell and folds its bands.", "r²SCAN can choose the wrong magnetic order, or give one to a crystal that really has none."], "caution": "Some of these results are doubtful; see the notes after them.", "structure": {"cell": {"a": 11.279, "b": 9.095, "c": 5.293, "beta": 109.81}, "sites": [["Ag", "4e", 0, 0.1248, 0.25], ["As", "8f", 0.2298, 0.4015, 0.241], ["O", "8f", 0.113, 0.0833, 0.6537], ["O", "8f", 0.1625, 0.497, 0.4467], ["O", "8f", 0.1704, 0.2352, 0.1939]], "relaxed_in": "r²SCAN", "before_relaxation": {"source": "a calculated one from the Alexandria database", "space_group": "C2/c", "cell": {"a": 11.221, "b": 9.529, "c": 5.428, "beta": 109.54}, "sites": [["Ag", "4e", 0, 0.1226, 0.25], ["As", "8f", 0.2243, 0.4064, 0.2439], ["O", "8f", 0.1147, 0.0714, 0.6493], ["O", "8f", 0.1531, 0.4948, 0.4515], ["O", "8f", 0.1677, 0.2428, 0.1968]]}}, "values": {"formation_energy_eV_per_atom": -0.965, "energy_above_hull_meV_per_atom": 84, "cohesive_energy_eV_per_atom": 3.82, "band_gap_eV": 0.5, "gap_is_direct": false, "least_direct_gap_eV": 0.59, "density_g_per_cm3": 4.6, "volume_Å3_per_atom": 14.19, "magnetic_order": "antiferromagnetic", "kind_of_order_is_decided_in_this_method": true, "net_moment_μB_per_formula_unit": 0.0, "dimensions_of_bonding": 3, "is_polar": false, "nearest_neighbours_Å": {"As–O": 1.64, "Ag–O": 2.12}, "neighbours": {"Ag": "6 O (2 at 2.12, 2 at 2.28 and 2 at 2.43 Å) [AgO₆ octahedron, uneven bonds, angles 78 to 128°]", "As": "4 O (1 at 1.64, 1 at 1.67 and 2 at 1.75 Å) [AsO₄ tetrahedron, angles 98 to 117°]", "O1": "1 As at 1.67 Å and 2 Ag at 2.12 and 2.43 Å", "O2": "2 As at 1.75 Å (132° apart)", "O3": "1 As at 1.64 Å and 1 Ag at 2.28 Å (As–O–Ag 135°)"}, "shortest_distances_of_other_pairs_Å": {"Ag–Ag": 3.49}, "lowest_mixture_of_other_formulas": [{"formula": "AgAsO3", "space_group": "R-3", "share_of_atoms": 0.556, "formation_energy_eV_per_atom": -0.987, "structure_is_from": "the Materials Project"}, {"formula": "As2O5", "space_group": "P2_12_12_1", "share_of_atoms": 0.389, "formation_energy_eV_per_atom": -1.209, "structure_is_from": "the Materials Project"}, {"formula": "O2", "space_group": "C2/m", "share_of_atoms": 0.056, "formation_energy_eV_per_atom": -0.028, "structure_is_from": "the Materials Project"}], "energy_above_that_mixture_meV_per_atom": 55, "lower_form_from_a_second_start": {"space_group": "C2/c", "cell": {"a": 10.486, "b": 9.166, "c": 5.358, "beta": 99.25}, "sites": [["Ag", "4e", 0, 0.1119, 0.25], ["As", "8f", 0.2172, 0.4099, 0.2343], ["O", "8f", 0.1239, 0.0728, 0.7112], ["O", "8f", 0.1422, 0.4999, 0.4612], ["O", "8f", 0.1672, 0.2392, 0.2206]]}}, "notes_on_the_results": {"notes": ["In a separate calculation of its elastic constants at 0 K, a strain lowered the structure's energy, so it came out mechanically unstable. These values are for it undistorted.", "Through its 6 O, Ag shares edges with 2 Ag, and corners with 6 As. Through its 4 O, As shares corners with 3 Ag and 2 As (As–O–As 132°).", "Started from a learned potential's guess instead, DFT relaxes the crystal into another form, with space group C2/c and 14.12 Å³ per atom, which is 9 meV per atom lower. That form is antiferromagnetic, with moments of up to 0.45 μB within atomic spheres.", "Neighbours in that form: Ag has 6 O (2 at 2.13, 2 at 2.16 and 2 at 2.62 Å) [AgO₆ octahedron, uneven bonds, angles 77 to 114°]. As has 4 O (2 at 1.65, 1 at 1.75 and 1 at 1.76 Å) [AsO₄ tetrahedron, angles 100 to 114°]. O1 has 1 As at 1.65 Å and 2 Ag at 2.16 and 2.62 Å. O2 has 2 As at 1.75 and 1.76 Å (127° apart). O3 has 1 As at 1.65 Å and 1 Ag at 2.13 Å (As–O–Ag 141°). The shortest Ag–Ag distance is 3.37 Å.", "The other values and the later notes are of the crystal, and not of that form.", "The crystal lies 84 meV per atom above another structure of this formula, one from our own calculations in space group C2/c too but with its atoms arranged differently. That structure has a formation energy of −1.049 eV per atom and 11.1 Å³ per atom, and is listed with 18 atoms in its primitive cell. On its own mesh of k-points, that structure's gap is 0.6 eV in r²SCAN (a full calculation may find another magnetic order, and a gap that differs by about 1 eV).", "Without a U, the gap in r²SCAN of a compound with moments on an open d shell can be several times too narrow."]}, "run_times": {"relaxation_and_ground_state": ["The learned potential PET-MAD, first guess at the structure, which DFT may not use (18 atoms): 18 s on 4 vCPUs (AMD EPYC).", "r²SCAN single point, 4 runs (18 atoms): from 10 s (75 k-points, light settings) to 18 s (36 k-points, spin-polarised) on 4 vCPUs (AMD EPYC), summing to 56 s.", "r²SCAN single point, 31 runs (spin-polarised): from 7 s (18 atoms, 90 k-points, light settings) to 53 s (36 atoms, 192 k-points) on 16 vCPUs (AMD EPYC), summing to 8.3 min.", "r²SCAN relaxation, 5 runs (spin-polarised): from 24 s (18 atoms, 60 k-points, 10 steps) to 58 s (36 atoms, 45 k-points, 8 steps) on 16 vCPUs (AMD EPYC), summing to 2.9 min.", "r²SCAN single point with band energies, 3 runs (36 atoms, 192 k-points, spin-polarised): from 51 s (bands at 53 k-points) to 1.7 min (bands at 108 k-points) on 16 vCPUs (AMD EPYC), summing to 3.5 min.", "Together these used 4.0 vCPU-hours."]}}